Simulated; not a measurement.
{"formula": "NbV2In", "space_group": "P4/mmm", "property": "electric field gradients and quadrupole couplings", "method": {"name": "r²SCAN", "program": "dft", "known_error": "In our tests on 74 crystals, none a known magnet or with a U, 83 quadrupole couplings lay typically 10% from the measured ones, but small ones can be far off, and in four salts with nearly degenerate d orbitals Fe's Mössbauer splittings were mostly 1.6 to 3 times too large."}, "notes": ["The gradients are for atoms at rest. Vzz is the tensor's principal value of largest size. A coupling is the size of eQVzz/h, for the isotope's tabulated quadrupole moment Q (Stone, IAEA, INDC(NDS)-0833, 2021).", "Spin–orbit coupling is left out, which can move the gradients at and beside In. In our tests it moved some heavy elements' by next to nothing, and Bi's in Bi₂Se₃ by over half.", "The gradients are those of the magnetic state, whose order, uneven filling of the orbitals or slight distortion can give a site a gradient or an asymmetry that the structure's symmetry forbids. Where it makes a site's atoms differ, the largest is given. An NQR line leaves out the hyperfine field of that order, which would split it.", "The remaining notes are on the crystal's structure and ground state.", "r²SCAN can give a metal moments that are too large, or that the real one lacks, and can choose the wrong order.", "r²SCAN's large moments on V made several metals' volumes over 5% too large in our tests."], "caution": "Some of these results are doubtful; see the notes after them.", "values": {"sites": {"Nb": {"Vzz_1e21_V_per_m2": 7.43, "asymmetry": 0.0, "isotope": "93Nb", "quadrupole_coupling_size_MHz": 57.5, "highest_NQR_line_MHz": 9.58}, "V": {"Vzz_1e21_V_per_m2": -2.2, "asymmetry": 0.0, "isotope": "51V", "quadrupole_coupling_size_MHz": 2.77, "highest_NQR_line_MHz": 0.594}, "In": {"Vzz_1e21_V_per_m2": -9.88, "asymmetry": 0.0, "Vzz_axis": "along c (towards a neighbouring Nb)", "isotope": "115In", "quadrupole_coupling_size_MHz": 184, "highest_NQR_line_MHz": 30.7}}}, "structure": {"cell": {"a": 3.292, "c": 6.357}, "sites": [["Nb", "1a", 0, 0, 0], ["V", "2h", 0.5, 0.5, 0.2218], ["In", "1b", 0, 0, 0.5]], "relaxed_in": "r²SCAN", "starting_structure": "a calculated one from the Alexandria database"}, "ground_state": {"method": "r²SCAN", "program": "dft", "energy_above_hull_meV_per_atom": 53, "magnetic_order": "antiferromagnetic"}, "notes_on_the_results": {"notes": ["By Löwdin's projections, In's p orbital along the axis of Vzz holds 0.98 electrons, and the two across it 0.82 each on average. These counts move charge from anions to cations, so they compare only between sites with like neighbours, and to about 0.03 electron. In our tests an imbalance of under 0.2 electron followed the gradient poorly.", "At Nb and V, a coarser mesh of k-points may change the gradient by up to a quarter, or by 0.04 × 10²¹ V/m² where it is small.", "The remaining notes are on the crystal's structure and ground state.", "The crystal lies 53 meV per atom above another structure of this formula, one from our own calculations in space group Fm-3m."]}, "run_times": {"this_property": ["r²SCAN single point with electric field gradients, 2 runs (8 atoms, spin-polarised): 30 s (1,372 k-points) and 49 s (2,916 k-points) on 16 vCPUs (Intel Xeon).", "r²SCAN single point (8 atoms, 640 k-points, spin-polarised): 49 s on 4 vCPUs (Intel Xeon).", "Together these used 24 vCPU-minutes."]}}